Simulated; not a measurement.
{"formula": "C3H8N10O4", "space_group": "P-1", "property": "relaxed structure and formation energy", "method": {"name": "r²SCAN+rVV10", "program": "dft", "known_error": "On molecular and organic crystals with hydrogen in our tests, none with a Hubbard U, it put 14 formation energies 0.1 eV per atom below their measured enthalpies, and made volumes 5% too small, on average. Its competing phases and elements may have used any of our builds. Put on one zero, their energies agreed within 0.13 meV per atom in nine of ten, but about one magnetic run in fifty ended in another state."}, "notes": ["The hull is built from a list of measured and predicted phases of these elements, in the same method. Most of those were relaxed by a learned potential and then loosely by DFT, which in a few left the potential's cell as it was.", "The formation energy leaves out zero-point energy, which matters with so much hydrogen, and in our tests those of compounds rich in N–H bonds lay 0.06 to 0.19 eV per atom below their measured enthalpies.", "The cohesive energy is relative to free atoms, and not to free molecules.", "An organic compound can lie far above the hull and still keep, since its bonds change only over high barriers.", "The groups are judged by their atoms' distances, and leave out bonds to metals.", "A label such as C1 counts that element's sites, in the structure's order.", "The formation energy is relative to graphite, H₂ molecules, O₂ molecules and N₂ molecules.", "Our list of phases has no other structure of this formula, so none was compared."], "caution": "Some of these results are doubtful; see the notes after them.", "values": {"formation_energy_eV_per_atom": -0.069, "energy_above_hull_meV_per_atom": 493, "cohesive_energy_eV_per_atom": 4.12, "band_gap_eV": 1.93, "gap_is_direct": false, "least_direct_gap_eV": 1.97, "density_g_per_cm3": 1.81, "volume_Å3_per_atom": 9.09, "magnetic_order": "none", "covalent_groups_of_non_metals_per_formula_unit": {"CH8N5": 1, "C2N5O4": 1}, "dimensions_of_bonding": 0, "is_polar": false, "nearest_neighbours_Å": {"H–N": 1.01, "O–N": 1.22, "C–N": 1.33, "N–N": 1.33}, "neighbours": {"C1": "3 N (2 at 1.33 and 1 at 1.34 Å)", "C2 and C3": "2 N at 1.33 to 1.43 Å and 1 C at 1.40 Å", "H1, H5 and H6": "1 N at 1.01 to 1.02 Å, facing 1 O at 2.13 to 2.23 Å (N–H···O 140 to 174°)", "H2, H3 and H4": "1 N at 1.01 to 1.02 Å, facing 1 N at 2.10 to 2.23 Å (N–H···N 141 to 163°)", "H7": "1 N at 1.02 Å, facing 1 O at 2.38 Å (N–H···O 136°)", "H8": "1 N at 1.02 Å, facing 1 O at 2.53 Å (N–H···O 129°)", "O1, O2, O3 and O4": "1 N at 1.22 to 1.23 Å", "N1": "2 H at 1.01 Å (119° apart) and 1 C at 1.33 Å", "N2 and N10": "2 H at 1.02 Å (108 to 109° apart) and 1 N at 1.40 Å", "N3": "2 N at 1.33 Å (112° apart)", "N4 and N5": "1 N at 1.33 Å and 1 C at 1.33 Å (N–N–C 106 to 107°)", "N6 and N7": "1 H at 1.01 to 1.02 Å, 1 C at 1.33 to 1.34 Å and 1 N at 1.40 Å (C–N–N 119°)", "N8 and N9": "2 O at 1.22 to 1.23 Å (123° apart) and 1 C at 1.43 Å"}, "lowest_mixture_of_other_formulas": [{"formula": "NH4HCO3", "space_group": "Pccn", "share_of_atoms": 0.4, "formation_energy_eV_per_atom": -0.965, "structure_is_from": "the Materials Project"}, {"formula": "N2", "space_group": "P4_2/mnm", "share_of_atoms": 0.32, "formation_energy_eV_per_atom": -0.047, "structure_is_from": "the Materials Project"}, {"formula": "NH4CH2O2N", "space_group": "Ibam", "share_of_atoms": 0.22, "formation_energy_eV_per_atom": -0.731, "structure_is_from": "the Materials Project"}, {"formula": "C", "share_of_atoms": 0.06}], "energy_above_that_mixture_meV_per_atom": 493}, "measured": ["Measured at 163 K: a = 6.553 Å, b = 8.471 Å, c = 9.078 Å, α = 93.39°, β = 91.22° and γ = 98.01° (Liu et al., Journal of Materials Chemistry A, 2015; COD 7236067). The relaxed volume is 8.7% smaller. In the measured cell, the relaxed fractional coordinates put the farthest atom 0.74 Å from its measured place.", "Measured: volume 9.96 Å³/atom (163 K, diffraction)."], "structure": {"cell": {"a": 6.36, "b": 8.482, "c": 8.711, "alpha": 101.81, "beta": 88.85, "gamma": 98.8}, "sites": [["C", "2i", 0.133, 0.2381, 0.0226], ["C", "2i", 0.2477, 0.627, 0.4982], ["C", "2i", 0.252, 0.7935, 0.5015], ["H", "2i", 0.1509, 0.8121, 0.8808], ["H", "2i", 0.1534, 0.7209, 0.0426], ["H", "2i", 0.1674, 0.0323, 0.271], ["H", "2i", 0.1531, 0.3265, 0.823], ["H", "2i", 0.1809, 0.2276, 0.3535], ["H", "2i", 0.4005, 0.2125, 0.1284], ["H", "2i", 0.4867, 0.2235, 0.8078], ["H", "2i", 0.5199, 0.4213, 0.8758], ["O", "2i", 0.2921, 0.0684, 0.5823], ["O", "2i", 0.3001, 0.3898, 0.5639], ["O", "2i", 0.3383, 0.6068, 0.7464], ["O", "2i", 0.4008, 0.9298, 0.7392], ["N", "2i", 0.0784, 0.7812, 0.9769], ["N", "2i", 0.1303, 0.1412, 0.2568], ["N", "2i", 0.1377, 0.6557, 0.2773], ["N", "2i", 0.1756, 0.5451, 0.3571], ["N", "2i", 0.1839, 0.8067, 0.3617], ["N", "2i", 0.2385, 0.3077, 0.9133], ["N", "2i", 0.2396, 0.1856, 0.1271], ["N", "2i", 0.2994, 0.5369, 0.6101], ["N", "2i", 0.3185, 0.9393, 0.6156], ["N", "2i", 0.4591, 0.3117, 0.9012]], "relaxed_in": "r²SCAN+rVV10", "before_relaxation": {"source": "a measured one from the Crystallography Open Database", "space_group": "P-1", "cell": {"a": 6.553, "b": 8.471, "c": 9.078, "alpha": 93.39, "beta": 91.22, "gamma": 98.01}, "sites": [["C", "2i", 0.1292, 0.2293, 0.0231], ["C", "2i", 0.2538, 0.641, 0.5086], ["C", "2i", 0.2579, 0.8054, 0.5073], ["H", "2i", 0.133, 0.7827, 0.896], ["H", "2i", 0.134, 0.7496, 0.0541], ["H", "2i", 0.163, 0.1077, 0.3152], ["H", "2i", 0.167, 0.2632, 0.8161], ["H", "2i", 0.17, 0.283, 0.3411], ["H", "2i", 0.366, 0.2206, 0.1449], ["H", "2i", 0.484, 0.183, 0.84], ["H", "2i", 0.495, 0.3565, 0.8662], ["O", "2i", 0.2688, 0.0661, 0.5863], ["O", "2i", 0.2917, 0.3948, 0.5851], ["O", "2i", 0.3227, 0.5908, 0.7498], ["O", "2i", 0.3968, 0.9119, 0.7329], ["N", "2i", 0.0738, 0.7787, 0.979], ["N", "2i", 0.1273, 0.1937, 0.2784], ["N", "2i", 0.1678, 0.6987, 0.292], ["N", "2i", 0.1966, 0.5767, 0.3736], ["N", "2i", 0.2042, 0.8388, 0.3712], ["N", "2i", 0.2299, 0.2497, 0.8981], ["N", "2i", 0.2339, 0.2136, 0.1464], ["N", "2i", 0.2928, 0.536, 0.622], ["N", "2i", 0.3103, 0.9356, 0.6164], ["N", "2i", 0.4462, 0.2618, 0.9021]]}}, "notes_on_the_results": {"notes": ["DFT reaches this structure both by itself and after a learned potential has taken the relaxation's first steps. No distortion of lower symmetry was looked for, except any that an order of spins or orbitals brings, so the crystal may be unstable against one.", "The crystal's relaxation moved far from the starting structure.", "Its volume ends 9% smaller than in the measured structure from which it began. The calculation leaves out thermal and zero-point expansion.", "The strongest bonds, judged by their lengths, form separate CH₈N₅ and C₂O₄N₅ groups, and the shortest contact between those is H–N at 2.10 Å. Between atoms other than H it is O–O at 2.76 Å.", "No moments survive from a start with parallel spins.", "The band gap is indirect, from the zone-boundary point k = (0, 0.5, 0) to a point near k = (0.21, −0.32, 0.19). The least direct gap lies at the zone-boundary point k = (0, 0.5, 0). Here k is in the reciprocal axes of the conventional cell.", "In our tests on crystals of molecules, so narrow a gap in r²SCAN+rVV10 was typically 25 to 40% narrower than HSE06's, which may itself be too narrow."]}, "run_times": {"relaxation_and_ground_state": ["The learned potential PET-MAD, first guess at the structure, which DFT may not use (50 atoms): 41 s on 4 vCPUs (AMD EPYC).", "r²SCAN+rVV10 single point, 2 runs (50 atoms, 24 k-points, spin-polarised): 12 to 13 s each on 16 vCPUs (AMD EPYC).", "r²SCAN+rVV10 relaxation, 5 runs (50 atoms): from 6 s (24 k-points, 2 steps) to 45 s (24 k-points, 21 steps) on 16 vCPUs (AMD EPYC), summing to 1.9 min.", "r²SCAN+rVV10 single point with band energies, 2 runs (50 atoms, 24 k-points): 10 s (bands at 23 k-points) and 23 s (bands at 93 k-points) on 16 vCPUs (AMD EPYC).", "Together these used 48 vCPU-minutes."]}}